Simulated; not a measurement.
{"formula": "YAgAuZn", "space_group": "F-43m", "property": "relaxed structure and formation energy", "method": {"name": "r²SCAN", "program": "our DFT code", "known_error": "On alloys and other crystals with few anions or none in our tests, it missed measured formation enthalpies by 0.05 eV per atom and volumes by 1.5% on average. Its competing phases and elements may have used any of our builds. Put on one zero, their energies agreed within 0.13 meV per atom in nine of ten, but about one magnetic run in fifty ended in another state."}, "notes": ["A learned potential took the relaxation's first steps, and DFT finished it. No distortion of lower symmetry was looked for, except any that an order of spins or orbitals brings, so the crystal may be unstable against one.", "The values with spin–orbit coupling rest on a further run, with no atom moved. All the others leave it out. In our tests on six compounds, our DFT code and VASP differed by 0.01 eV per atom on average in the coupling's effect on the formation energy.", "The hull is built from a list of measured and predicted phases of these elements, in the same method. Most of those were relaxed by a learned potential and then loosely by DFT, which in a few left the potential's cell as it was.", "In our tests the cohesive energies of 22 transition metals missed by 0.4 eV per atom on average, and a compound carries its elements' errors in proportion.", "The states at the Fermi level are averaged over about 0.1 eV.", "The formation energy is relative to hcp Y (ferromagnetic in r²SCAN, unlike the real metal; the moments lower that metal by about 40 meV per Y atom), fcc Ag, fcc Au and hcp Zn.", "Our list of phases has no other structure of this formula, so none was compared."], "caution": "Some of these results are doubtful; see the notes after them.", "structure": {"cell": {"a": 6.774}, "sites": [["Y", "4a", 0, 0, 0], ["Ag", "4c", 0.25, 0.25, 0.25], ["Au", "4d", 0.75, 0.75, 0.75], ["Zn", "4b", 0.5, 0.5, 0.5]], "relaxed_in": "r²SCAN", "before_relaxation": {"source": "a calculated one from the Open Quantum Materials Database", "space_group": "F-43m", "cell": {"a": 6.84}, "sites": [["Y", "4a", 0, 0, 0], ["Ag", "4c", 0.25, 0.25, 0.25], ["Au", "4d", 0.75, 0.75, 0.75], ["Zn", "4b", 0.5, 0.5, 0.5]]}}, "values": {"formation_energy_eV_per_atom": -0.454, "energy_above_hull_meV_per_atom": 108, "cohesive_energy_eV_per_atom": 3.42, "band_gap_eV": 0.0, "states_at_fermi_level_per_eV_per_atom": 0.54, "unenhanced_sommerfeld_coefficient_mJ_per_K2_per_mol_of_atoms": 1.27, "density_g_per_cm3": 9.81, "volume_Å3_per_atom": 19.43, "magnetic_order": "none", "formation_energy_with_spin_orbit_eV_per_atom": -0.464, "band_gap_with_spin_orbit_eV": 0.0, "states_at_fermi_level_with_spin_orbit_per_eV_per_atom": 0.51, "dimensions_of_bonding": 3, "is_polar": false, "nearest_neighbours_Å": {"Ag–Zn": 2.93, "Y–Ag": 2.93, "Y–Au": 2.93}, "neighbours": {"Y": "4 Ag at 2.93 Å, 4 Au at 2.93 Å and 6 Zn at 3.39 Å", "Ag": "4 Y at 2.93 Å, 4 Zn at 2.93 Å and 6 Au at 3.39 Å", "Au": "4 Y at 2.93 Å, 4 Zn at 2.93 Å and 6 Ag at 3.39 Å", "Zn": "4 Ag at 2.93 Å, 4 Au at 2.93 Å and 6 Y at 3.39 Å"}, "lowest_mixture_of_other_formulas": [{"formula": "YAuZn", "space_group": "Pnma", "share_of_atoms": 0.75, "formation_energy_eV_per_atom": -0.749, "structure_is_by_analogy": true}, {"formula": "Ag", "share_of_atoms": 0.25}], "energy_above_that_mixture_meV_per_atom": 108}, "notes_on_the_results": {"notes": ["In a separate calculation of its elastic constants at 0 K, a strain lowered the structure's energy, so it came out mechanically unstable. These values are for it undistorted.", "No lower state came from starting with parallel or opposed spins."]}, "run_times": {"relaxation_and_ground_state": ["The learned potential PET-MAD, first guess at the structure, which DFT may not use (4 atoms): 11 s on 4 vCPUs (AMD EPYC).", "Our DFT code, r²SCAN single point, 8 runs: from 4 s (4 atoms, 8×8×8 k-mesh, light settings) to 14 s (8 atoms, 216 k-points, spin-polarised, light settings) on 4 vCPUs (AMD EPYC), summing to 62 s.", "Our DFT code, r²SCAN relaxation, 2 runs (4 atoms, 4 steps): 8 s (8×8×8 k-mesh) and 16 s (14×14×14 k-mesh) on 4 vCPUs (AMD EPYC).", "Our DFT code, r²SCAN single point with band energies (4 atoms, 8×8×8 k-mesh, bands at 108 k-points): 7 s on 4 vCPUs (AMD EPYC).", "Our DFT code, r²SCAN single point with density of states (4 atoms, 12×12×12 k-mesh): 15 s on 4 vCPUs (AMD EPYC).", "Our DFT code, r²SCAN+SOC single point with density of states (4 atoms, 12×12×12 k-mesh): 9 s on 16 vCPUs (AMD EPYC).", "Together these used 10 vCPU-minutes."]}}